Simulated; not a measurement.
{"formula": "ZrTiO4", "space_group": "P1", "property": "refractive index and optical absorption", "method": {"name": "r²SCAN by independent particles, moved to HSE06's gap, without excitons, local fields, phonons or spin–orbit coupling", "program": "dft", "known_error": "In our tests on 54 crystals with direct gaps over 1.2 eV, it missed the refractive index measured below the gap by 3% on average, while Abbe numbers were about a quarter too high, and absorption near the edge was often only half the measured."}, "notes": ["The onsets share the error of HSE06's gap. In our tests on 35 oxides of early transition metals to which it gave over 4 eV, HSE06's gap was always wider than the measured one, mostly an edge of absorption, by 1.0 eV on average.", "Coordinates of k are in the reciprocal axes of the conventional cell.", "The remaining notes are on the crystal's structure and ground state.", "In a wide-gap oxide of Ti, V, Nb, Ta, Mo or W, the gap in r²SCAN is typically 0 to 15% below the measured edge of absorption, by our tests."], "values": {"refractive_index_at_long_wavelengths": 2.24, "electronic_permittivity": 5.0, "refractive_index_at_589_nm": 2.3, "refractive_index_at_589_nm_by_polarisation": {"nearly perpendicular to the ac plane": 2.22, "at 28° from c": 2.32, "at 30° from a": 2.36}, "birefringence_at_long_wavelengths": 0.121, "birefringence_at_589_nm": 0.134, "abbe_number": 27, "onset_of_direct_absorption_at_1_per_μm_eV": 4.58, "onset_above_band_gap_eV": 0.17, "onset_of_direct_absorption_at_10_per_μm_eV": 4.88, "direct_absorption_at_589_nm_per_μm": 0, "efficiency_of_an_ideal_solar_cell_0.5_μm_thick_by_direct_absorption_percent": 0.0}, "measured": ["Measured on ZrTiO4 (Pbcn): refractive index 2.2 (film, at 500 nm)."], "structure": {"cell": {"a": 4.911, "b": 5.388, "c": 10.003, "alpha": 94.71, "beta": 92.35, "gamma": 91.24}, "sites": [["Zr", "1a", 0, 0, 0], ["Zr", "1a", 0.0195, 0.0175, 0.5007], ["Zr", "1a", 0.4355, 0.5023, 0.0041], ["Zr", "1a", 0.9476, 0.5771, 0.7197], ["Ti", "1a", 0.4733, 0.4774, 0.4781], ["Ti", "1a", 0.4937, 0.1166, 0.7422], ["Ti", "1a", 0.521, 0.0763, 0.2339], ["Ti", "1a", 0.9761, 0.5894, 0.2366], ["O", "1a", 0.1769, 0.6933, 0.8917], ["O", "1a", 0.177, 0.332, 0.1395], ["O", "1a", 0.2146, 0.665, 0.3951], ["O", "1a", 0.2295, 0.8802, 0.6532], ["O", "1a", 0.237, 0.3634, 0.6153], ["O", "1a", 0.2344, 0.1975, 0.8783], ["O", "1a", 0.2722, 0.8297, 0.145], ["O", "1a", 0.3112, 0.1639, 0.3842], ["O", "1a", 0.6568, 0.1758, 0.0735], ["O", "1a", 0.6657, 0.4201, 0.8334], ["O", "1a", 0.7102, 0.411, 0.3192], ["O", "1a", 0.7238, 0.2316, 0.594], ["O", "1a", 0.7392, 0.7099, 0.556], ["O", "1a", 0.7397, 0.9183, 0.8191], ["O", "1a", 0.7855, 0.6845, 0.081], ["O", "1a", 0.7993, 0.9164, 0.3145]], "relaxed_in": "r²SCAN", "starting_structure": "a calculated one from the Alexandria database"}, "ground_state": {"method": "r²SCAN", "program": "dft", "energy_above_hull_meV_per_atom": 21, "magnetic_order": "none"}, "notes_on_the_results": {"notes": ["Every transition is moved up by 1.22 eV, which makes the least direct gap 4.41 eV, as in HSE06. That is also its band gap, to within 0.02 eV.", "The transition across r²SCAN's least direct gap, at the zone-boundary point k = (0, 0, 0.5), is weak: its Kane energy 2|p|²/m is 0.01 eV, as a mean over polarisations. The first transition at that point whose mean Kane energy is 1 eV or more lies 1.34 eV higher.", "Some polarisation reaches 1 per μm at 4.52 eV, and at 4.70 eV all of them do, a spread of 0.18 eV. The first polarisation lies at 14° from c and the last at 17° from b, 87° apart.", "Up to 11 eV, the mean ε₂, smoothed, has peaks of 6.3 at 6.0 eV and 6.5 at 8.5 eV.", "The remaining notes are on the crystal's structure and ground state.", "Another structure of this formula, one from Alexandria in space group P2/c, lies 17 meV per atom below the crystal."]}, "run_times": {"this_property": ["HSE06 single point with band energies (24 atoms, 24 k-points, bands at 5 k-points): 50 s on 16 vCPUs (AMD EPYC).", "r²SCAN single point with independent-particle optics, 2 runs (24 atoms, 64 k-points): 25 s (1 k-point for the optics, 76 empty bands) and 7.5 min (102 empty bands) on 16 vCPUs (AMD EPYC).", "Together these used 2.3 vCPU-hours."]}}